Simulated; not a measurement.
{"formula": "CaFeSn(PO4)3", "space_group": "R3c", "property": "infrared spectrum", "method": {"name": "r²SCAN+U (U = 2.5 eV on Fe), from the harmonic vibrations at Γ and the Born charges, with those charges from Berry phases, and with the electronic permittivity in HSE06", "program": "dft", "known_error": "In our tests of r²SCAN on 200 measured infrared and Raman lines of 41 crystals, half of the frequencies were within 1.6% and nine in ten within 7%, soft ones worst, but no intensity was compared with a measurement; none of those tests was on a magnet."}, "notes": ["In our tests HSE06's electronic permittivity was 5% below the measured one in MnO, and 7 to 25% below PBEsol+U's in four oxides.", "By symmetry, the optical modes are 17A1 + 35E, seen in both Raman and infrared spectra; and 18A2, seen in neither.", "Only a few kinds of bond are examined in naming a mode's motion, so it may also stretch others.", "The lines are at their harmonic, transverse frequencies. Stability away from Γ wasn't calculated. Intensities are areas, averaged over directions and for a mole of the formula as it's written. A relative one has the largest as 100, and is null where symmetry forbids the line. Brackets give the direction of the field that is absorbed. Only the main shares of the kinetic energy are given.", "The values leave out spin–orbit coupling.", "The remaining notes are on the crystal's structure and ground state.", "In our tests on oxides, the gap in r²SCAN with a U missed measured ones by 0.5 eV on average, and was about as often too wide as too narrow.", "r²SCAN+U can choose the wrong magnetic order, or give one to a crystal that really has none."], "caution": "Some of these results are doubtful; see the notes after them.", "structure": {"cell": {"a": 8.639, "c": 21.997}, "sites": [["Ca", "6a", 0, 0, -0.0001], ["Fe", "6a", 0, 0, 0.1445], ["Sn", "6a", 0, 0, 0.35], ["P", "18b", 0.0013, 0.2936, 0.246], ["O", "18b", 0.0072, 0.1973, 0.1894], ["O", "18b", 0.0172, 0.184, 0.9134], ["O", "18b", 0.1423, 0.4566, 0.9719], ["O", "18b", 0.1686, 0.4789, 0.2472]], "relaxed_in": "r²SCAN+U (U = 2.5 eV on Fe)", "starting_structure": "a calculated one from the Materials Project"}, "values": {"infrared_active_lines": 52, "strongest_line_cm-1": 972, "its_intensity_km_per_mol": 2920, "total_intensity_km_per_mol": 16379, "highest_polar_longitudinal_frequency_cm-1": 1267, "lines": [{"frequency_cm-1": 46, "symmetry": "A2", "relative_intensity": null, "raman_active": false, "kinetic_energy": "O 100%", "motion": "turns PO₄ groups"}, {"frequency_cm-1": 71, "symmetry": "E (⊥ c)", "relative_intensity": 0, "raman_active": true, "kinetic_energy": "O 78%", "motion": "turns PO₄ groups"}, {"frequency_cm-1": 86, "symmetry": "E (⊥ c)", "relative_intensity": 0, "raman_active": true, "kinetic_energy": "O 79%", "motion": "turns PO₄ groups"}, {"frequency_cm-1": 104, "symmetry": "A1 (∥ c)", "relative_intensity": 0, "raman_active": true, "kinetic_energy": "O 100%", "motion": "turns PO₄ groups"}, {"frequency_cm-1": 114, "symmetry": "E (⊥ c)", "relative_intensity": 1, "raman_active": true, "kinetic_energy": "Ca 56%, O 21%"}, {"frequency_cm-1": 119, "symmetry": "A2", "relative_intensity": null, "raman_active": false, "kinetic_energy": "O 63%, Sn 15%", "motion": "turns PO₄ groups"}, {"frequency_cm-1": 127, "symmetry": "E (⊥ c)", "relative_intensity": 2, "raman_active": true, "kinetic_energy": "Ca 74%, O 23%"}, {"frequency_cm-1": 143, "symmetry": "E (⊥ c)", "relative_intensity": 0, "raman_active": true, "kinetic_energy": "O 38%, Sn 22%, Fe 20%"}, {"frequency_cm-1": 143, "symmetry": "A1 (∥ c)", "relative_intensity": 0, "raman_active": true, "kinetic_energy": "O 46%, Sn 31%"}, {"frequency_cm-1": 160, "symmetry": "E (⊥ c)", "relative_intensity": 0, "raman_active": true, "kinetic_energy": "O 65%, Fe 17%"}, {"frequency_cm-1": 167, "symmetry": "E (⊥ c)", "relative_intensity": 3, "raman_active": true, "kinetic_energy": "O 39%, Sn 32%"}, {"frequency_cm-1": 169, "symmetry": "A2", "relative_intensity": null, "raman_active": false, "kinetic_energy": "O 62%, P 19%"}, {"frequency_cm-1": 176, "symmetry": "A1 (∥ c)", "relative_intensity": 0, "raman_active": true, "kinetic_energy": "O 71%, P 24%", "motion": "shifts PO₄ groups"}, {"frequency_cm-1": 195, "symmetry": "E (⊥ c)", "relative_intensity": 2, "raman_active": true, "kinetic_energy": "O 66%"}, {"frequency_cm-1": 196, "symmetry": "A1 (∥ c)", "relative_intensity": 8, "raman_active": true, "kinetic_energy": "O 77%", "motion": "turns PO₄ groups"}, {"frequency_cm-1": 201, "symmetry": "E (⊥ c)", "relative_intensity": 0, "raman_active": true, "kinetic_energy": "O 66%, Fe 16%, P 16%"}, {"frequency_cm-1": 206, "symmetry": "A2", "relative_intensity": null, "raman_active": false, "kinetic_energy": "O 64%, Sn 22%"}, {"frequency_cm-1": 214, "symmetry": "E (⊥ c)", "relative_intensity": 0, "raman_active": true, "kinetic_energy": "O 89%", "motion": "turns PO₄ groups"}, {"frequency_cm-1": 217, "symmetry": "A1 (∥ c)", "relative_intensity": 5, "raman_active": true, "kinetic_energy": "O 69%, Fe 19%"}, {"frequency_cm-1": 218, "symmetry": "A2", "relative_intensity": null, "raman_active": false, "kinetic_energy": "O 38%, Fe 38%"}, {"frequency_cm-1": 225, "symmetry": "E (⊥ c)", "relative_intensity": 3, "raman_active": true, "kinetic_energy": "O 60%, Sn 19%"}, {"frequency_cm-1": 233, "symmetry": "A2", "relative_intensity": null, "raman_active": false, "kinetic_energy": "O 57%, Sn 24%", "motion": "shifts PO₄ groups"}, {"frequency_cm-1": 233, "symmetry": "E (⊥ c)", "relative_intensity": 4, "raman_active": true, "kinetic_energy": "O 85%", "motion": "turns PO₄ groups"}, {"frequency_cm-1": 245, "symmetry": "E (⊥ c)", "relative_intensity": 23, "raman_active": true, "kinetic_energy": "O 69%"}, {"frequency_cm-1": 275, "symmetry": "A2", "relative_intensity": null, "raman_active": false, "kinetic_energy": "O 62%, Ca 22%", "motion": "shifts PO₄ groups"}, {"frequency_cm-1": 280, "symmetry": "A1 (∥ c)", "relative_intensity": 3, "raman_active": true, "kinetic_energy": "Ca 63%, O 25%"}, {"frequency_cm-1": 291, "symmetry": "A1 (∥ c)", "relative_intensity": 3, "raman_active": true, "kinetic_energy": "O 45%, Fe 39%"}, {"frequency_cm-1": 304, "symmetry": "E (⊥ c)", "relative_intensity": 42, "raman_active": true, "kinetic_energy": "O 48%, Fe 40%"}, {"frequency_cm-1": 305, "symmetry": "E (⊥ c)", "relative_intensity": 3, "raman_active": true, "kinetic_energy": "O 52%, Fe 30%"}, {"frequency_cm-1": 322, "symmetry": "E (⊥ c)", "relative_intensity": 0, "raman_active": true, "kinetic_energy": "O 77%"}, {"frequency_cm-1": 334, "symmetry": "A2", "relative_intensity": null, "raman_active": false, "kinetic_energy": "Ca 38%, Fe 34%"}, {"frequency_cm-1": 352, "symmetry": "E (⊥ c)", "relative_intensity": 1, "raman_active": true, "kinetic_energy": "O 79%"}, {"frequency_cm-1": 358, "symmetry": "A1 (∥ c)", "relative_intensity": 26, "raman_active": true, "kinetic_energy": "O 73%"}, {"frequency_cm-1": 371, "symmetry": "A2", "relative_intensity": null, "raman_active": false, "kinetic_energy": "O 73%, P 20%"}, {"frequency_cm-1": 394, "symmetry": "E (⊥ c)", "relative_intensity": 9, "raman_active": true, "kinetic_energy": "O 90%", "motion": "bends PO₄ groups"}, {"frequency_cm-1": 411, "symmetry": "E (⊥ c)", "relative_intensity": 0, "raman_active": true, "kinetic_energy": "O 92%", "motion": "bends PO₄ groups"}, {"frequency_cm-1": 420, "symmetry": "A2", "relative_intensity": null, "raman_active": false, "kinetic_energy": "O 94%", "motion": "bends PO₄ groups"}, {"frequency_cm-1": 423, "symmetry": "A1 (∥ c)", "relative_intensity": 1, "raman_active": true, "kinetic_energy": "O 92%", "motion": "bends PO₄ groups"}, {"frequency_cm-1": 439, "symmetry": "E (⊥ c)", "relative_intensity": 0, "raman_active": true, "kinetic_energy": "O 98%", "motion": "bends PO₄ groups"}, {"frequency_cm-1": 456, "symmetry": "E (⊥ c)", "relative_intensity": 0, "raman_active": true, "kinetic_energy": "O 99%", "motion": "bends PO₄ groups"}, {"frequency_cm-1": 461, "symmetry": "A2", "relative_intensity": null, "raman_active": false, "kinetic_energy": "O 92%", "motion": "bends PO₄ groups"}, {"frequency_cm-1": 471, "symmetry": "A1 (∥ c)", "relative_intensity": 0, "raman_active": true, "kinetic_energy": "O 94%", "motion": "bends PO₄ groups"}, {"frequency_cm-1": 524, "symmetry": "E (⊥ c)", "relative_intensity": 1, "raman_active": true, "kinetic_energy": "O 65%, P 34%", "motion": "bends PO₄ groups"}, {"frequency_cm-1": 535, "symmetry": "E (⊥ c)", "relative_intensity": 2, "raman_active": true, "kinetic_energy": "O 60%, P 37%", "motion": "bends PO₄ groups"}, {"frequency_cm-1": 537, "symmetry": "A2", "relative_intensity": null, "raman_active": false, "kinetic_energy": "O 62%, P 37%", "motion": "bends PO₄ groups"}, {"frequency_cm-1": 539, "symmetry": "A1 (∥ c)", "relative_intensity": 0, "raman_active": true, "kinetic_energy": "O 56%, P 38%", "motion": "bends PO₄ groups"}, {"frequency_cm-1": 542, "symmetry": "E (⊥ c)", "relative_intensity": 0, "raman_active": true, "kinetic_energy": "O 63%, P 34%", "motion": "bends PO₄ groups"}, {"frequency_cm-1": 557, "symmetry": "A2", "relative_intensity": null, "raman_active": false, "kinetic_energy": "O 58%, P 42%", "motion": "bends PO₄ groups"}, {"frequency_cm-1": 560, "symmetry": "E (⊥ c)", "relative_intensity": 2, "raman_active": true, "kinetic_energy": "O 59%, P 36%", "motion": "bends PO₄ groups"}, {"frequency_cm-1": 565, "symmetry": "A1 (∥ c)", "relative_intensity": 0, "raman_active": true, "kinetic_energy": "O 56%, P 37%", "motion": "bends PO₄ groups"}, {"frequency_cm-1": 628, "symmetry": "A1 (∥ c)", "relative_intensity": 18, "raman_active": true, "kinetic_energy": "O 63%, P 36%", "motion": "bends PO₄ groups"}, {"frequency_cm-1": 643, "symmetry": "E (⊥ c)", "relative_intensity": 0, "raman_active": true, "kinetic_energy": "O 66%, P 31%", "motion": "bends PO₄ groups"}, {"frequency_cm-1": 656, "symmetry": "E (⊥ c)", "relative_intensity": 1, "raman_active": true, "kinetic_energy": "O 65%, P 31%", "motion": "bends PO₄ groups"}, {"frequency_cm-1": 678, "symmetry": "A2", "relative_intensity": null, "raman_active": false, "kinetic_energy": "O 71%, P 24%", "motion": "bends PO₄ groups"}, {"frequency_cm-1": 949, "symmetry": "E (⊥ c)", "relative_intensity": 6, "raman_active": true, "kinetic_energy": "O 65%, P 35%", "motion": "stretches P–O antisymmetrically"}, {"frequency_cm-1": 972, "symmetry": "E (⊥ c)", "relative_intensity": 100, "raman_active": true, "kinetic_energy": "O 69%, P 31%", "motion": "stretches P–O antisymmetrically"}, {"frequency_cm-1": 1027, "symmetry": "E (⊥ c)", "relative_intensity": 0, "raman_active": true, "kinetic_energy": "O 73%, P 27%", "motion": "stretches P–O"}, {"frequency_cm-1": 1028, "symmetry": "A1 (∥ c)", "relative_intensity": 34, "raman_active": true, "kinetic_energy": "O 69%, P 31%", "motion": "stretches P–O antisymmetrically"}, {"frequency_cm-1": 1032, "symmetry": "E (⊥ c)", "relative_intensity": 45, "raman_active": true, "kinetic_energy": "O 78%, P 22%", "motion": "stretches P–O"}, {"frequency_cm-1": 1044, "symmetry": "A2", "relative_intensity": null, "raman_active": false, "kinetic_energy": "O 96%", "motion": "stretches P–O"}, {"frequency_cm-1": 1055, "symmetry": "E (⊥ c)", "relative_intensity": 84, "raman_active": true, "kinetic_energy": "O 76%, P 23%", "motion": "stretches P–O"}, {"frequency_cm-1": 1061, "symmetry": "A1 (∥ c)", "relative_intensity": 7, "raman_active": true, "kinetic_energy": "O 95%", "motion": "stretches P–O"}, {"frequency_cm-1": 1062, "symmetry": "E (⊥ c)", "relative_intensity": 7, "raman_active": true, "kinetic_energy": "O 79%, P 21%", "motion": "stretches P–O"}, {"frequency_cm-1": 1086, "symmetry": "E (⊥ c)", "relative_intensity": 31, "raman_active": true, "kinetic_energy": "O 66%, P 34%", "motion": "stretches P–O antisymmetrically"}, {"frequency_cm-1": 1093, "symmetry": "A1 (∥ c)", "relative_intensity": 12, "raman_active": true, "kinetic_energy": "O 65%, P 35%", "motion": "stretches P–O antisymmetrically"}, {"frequency_cm-1": 1098, "symmetry": "E (⊥ c)", "relative_intensity": 13, "raman_active": true, "kinetic_energy": "O 65%, P 35%", "motion": "stretches P–O antisymmetrically"}, {"frequency_cm-1": 1098, "symmetry": "A2", "relative_intensity": null, "raman_active": false, "kinetic_energy": "O 65%, P 35%", "motion": "stretches P–O antisymmetrically"}, {"frequency_cm-1": 1166, "symmetry": "A2", "relative_intensity": null, "raman_active": false, "kinetic_energy": "O 68%, P 31%", "motion": "stretches P–O antisymmetrically"}, {"frequency_cm-1": 1195, "symmetry": "A1 (∥ c)", "relative_intensity": 54, "raman_active": true, "kinetic_energy": "O 66%, P 34%", "motion": "stretches P–O antisymmetrically"}, {"frequency_cm-1": 1221, "symmetry": "A2", "relative_intensity": null, "raman_active": false, "kinetic_energy": "O 63%, P 37%", "motion": "stretches P–O antisymmetrically"}]}, "ground_state": {"method": "r²SCAN+U", "program": "dft", "energy_above_hull_meV_per_atom": 0, "magnetic_order": "antiferromagnetic"}, "notes_on_the_results": {"notes": ["The second strongest line, at 1055 cm⁻¹, is 84% as strong as the strongest, so a small error could make them change places.", "The Born charges, as means over directions and each element's atoms, are 2.55 for Ca, 4.02 for Fe, 4.38 for Sn, 3.95 for P and −1.90 for O. A line's dipole needn't follow from the mean Born charges, since their principal values run from −3.51 to −1.06 for O."]}, "run_times": {"this_property": ["r²SCAN+U finite-difference Γ-point phonons with their ground state (36 atoms, 50 k-points, spin-polarised): 57 min on 16 vCPUs (AMD EPYC).", "r²SCAN+U single point with Berry-phase polarisation, 31 runs (36 atoms, 4×4×4 k-mesh, spin-polarised): 1.9 to 7.0 min each on 16 vCPUs, summing to 1.8 h.", "r²SCAN+U single point with Berry-phase polarisation, 6 runs (36 atoms, 4×4×4 k-mesh, spin-polarised): 20 to 21 s each on one H100 GPU, summing to 2.0 min.", "HSE06 single point (36 atoms, 2×2×2 k-mesh, spin-polarised): 47 s on 16 vCPUs (AMD EPYC).", "HSE06 DFPT permittivity and Born charges with their ground state (36 atoms, 2×2×2 k-mesh, spin-polarised): 13 min on 32 vCPUs (AMD EPYC).", "Together these used 51 vCPU-hours and 2.0 min of an H100."]}}